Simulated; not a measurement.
{"material": "A free film of anatase (I4₁/amd) TiO2 with (101) faces, 6 layers of cations thick, in a 2×1 cell, at its crystal's own lattice, bare, doped with 1 × (1 Zr for Ti) in the cell", "series": ["A free film of anatase (I4₁/amd) TiO2 with (101) faces, 6 layers of cations thick, in a 2×1 cell, at its crystal's own lattice, bare, doped with 1 × (a dopant's neutral group) in the cell. What changes is the dopant.", "A free film of TiO2, 6 layers of cations thick, with 4 in each, at its crystal's own lattice, doped with 1 × (1 Zr for Ti) in the cell. What changes is the phase and its face."], "method": "Plane-wave PAW DFT in VASP 6.6.1, with static nuclei and a 600 eV cutoff, on a neutral periodic film of Ti23ZrO48 with 14 Å of vacuum and a dipole correction. It was cut from the crystal's r²SCAN+rVV10 structure (indexed on a cell of 3.775, 3.775 and 9.530 Å at 90.0°, 90.0° and 90.0°), with a face of 7.549 × 5.462 Å at 69.8°. Energies are on a 1×3 k-mesh that is shifted off Γ. Levels are on a 2×2 one with Γ, which can miss a band's edge, and so are HSE06's energies, as differences from r²SCAN+rVV10's. One-shot HSE06 is HSE06's energy and levels on r²SCAN+rVV10's orbitals, without self-consistency. There is no vibrational energy, substrate or electrode. The cell has 24 cation sites, 4 in each layer, so the dopants aren't dilute. At each depth the learned potential PET-MAD, with an electrostatic term of ours, searched their sites and surroundings, from the undoped film's r²SCAN+rVV10 structure. The dopants stay in the named layers of cations, or for an anion beside them, and anything that only balances their charge may lie about a layer further. The middle is only 2 layers under a face's, so it isn't the bulk. It is both central layers, which dopants may share, so the sign of the vacuum's step there can depend on which the search took. r²SCAN+rVV10 relaxed the lowest few, with every atom free and steps from PET-MAD, and the other functionals' values are single points on the lowest that keeps the phase, or failing that the lowest. For the solution energy the undoped film takes up 1 cation of monoclinic ZrO2 and gives off 1 cation of rutile TiO2. By our own mark, a doped film keeps its phase if the bonds of the half of its cations that lie furthest from the dopants are, as vectors, within 0.16 Å of the undoped film's on average.", "known_errors": ["r²SCAN+rVV10's segregation energies, against 4 estimated from annealed surfaces (Y in ZrO2 and Al2O3, Ca in MgO and Mg in Al2O3): 143% off on average (our mark is 50%), and 3 are too large in size; 4 of 4 have the right sign. This missed our marks. Their trends across dopants, and the solution energies, are unchecked.", "The crystals' ionisation energies in HSE06, one-shot or self-consistent, against 9 from photoemission on oxides and GaN: 7% off on average (our mark is 10%), and 3 are too large in size; the changes between them are 71% off (mark 50%), and 24 of 27 go the right way. This missed our marks.", "A search with twice the effort, from another seed, found a lower form, by over 0.05 eV a cell, in 3 of 35 of the dopants' depths that keep their phase. The largest gain was 1.05 eV a cell, or 70% of their mean solution energy.", "In PBEsol, Quantum ESPRESSO's energies for each area differ from VASP's by 1.1% on average, in 82 of our bare films.", "On average over the 83 of our bare TiO2 films that had both, one-shot HSE06 differs from self-consistent HSE06 by 1.2% in the energy for each area, -0.04 eV (-0.4%) in the ionisation energy and +0.40 eV (+10.1%) in the gap.", "All these functionals put the anatase, brookite and α-PbO₂-type crystals under rutile, but calorimetry has the first two 27 and 7 meV per cation over it (Ranade et al., 2002), so comparisons of TiO2's phases are biased against rutile.", "A dopant's own empty level may be further off. One-shot gaps are wider than self-consistent ones by 10% in TiO2, 32% in CeO2, and within 5% of them in our other compounds that had both.", "A doped film often has several nearly tied forms, and which is lowest can change the vacuum's step by 1 eV, or as much as its whole size."], "thickness_at_the_crystal's_density_nm": 2.11, "segregation_energy_eV_per_Zr": {"about": "The film's energy with the dopants there, over that with them in its middle.", "in the top layer": {"r²SCAN+rVV10": -0.109, "r²SCAN": -0.107, "PBEsol": -0.105, "LDA": -0.133, "one-shot HSE06": -0.124, "methods_agree_on_the_sign": "yes"}, "in the second layer": {"r²SCAN+rVV10": -0.052, "r²SCAN": -0.05, "PBEsol": -0.048, "LDA": -0.058, "one-shot HSE06": -0.054, "methods_agree_on_the_sign": "yes"}}, "about_the_edges": "Against the vacuum beside each face. The film's own edges are its last filled and first empty levels, wherever in the film they lie.", "the_undoped_film's_own_edges_eV": {"r²SCAN+rVV10": {"top": {"ionisation_energy": 7.69, "electron_affinity": 5.09}, "bottom": {"ionisation_energy": 7.7, "electron_affinity": 5.1}, "gap": 2.6}, "one-shot HSE06": {"top": {"ionisation_energy": 8.38, "electron_affinity": 4.27}, "bottom": {"ionisation_energy": 8.39, "electron_affinity": 4.28}, "gap": 4.11}}, "about_the_sites": "Coordinations are Hoppe's effective ones, with their weighted bond lengths, and charges are Bader's.", "with_the_dopants": {"in the top layer": {"search": "PET-MAD relaxed 177 starts, of which 0 left the phase, and r²SCAN+rVV10 relaxed 2. Of PET-MAD's starts, 3 came from the forms that like dopants or hosts take. The others ended +0.22 eV from this one.", "r²SCAN+rVV10_change_in_the_bonds_far_from_them_A": 0.01, "that_change_in_each_layer_from_the_top_A": [0.11, 0.05, 0.02, 0.01, 0.01, 0.0], "solution_energy_eV_per_Zr": {"r²SCAN+rVV10": 0.525, "r²SCAN": 0.505, "PBEsol": 0.481, "LDA": 0.451, "one-shot HSE06": 0.42, "methods_agree_on_the_sign": "yes"}, "change_from_the_undoped_film_in_the_top's_vacuum_over_the_bottom's_eV": {"r²SCAN+rVV10": 0.15, "r²SCAN": 0.15, "PBEsol": 0.14, "LDA": 0.14}, "the_film's_own_edges_eV": {"r²SCAN+rVV10": {"top": {"ionisation_energy": 7.84, "electron_affinity": 5.21}, "bottom": {"ionisation_energy": 7.69, "electron_affinity": 5.07}, "gap": 2.62}, "one-shot HSE06": {"top": {"ionisation_energy": 8.53, "electron_affinity": 4.4}, "bottom": {"ionisation_energy": 8.39, "electron_affinity": 4.25}, "gap": 4.13}}, "r²SCAN+rVV10_sites": [{"what": "Zr", "depth_under_the_top_layer_A": 0.36, "coordination": 5.8, "bond_A": 2.06, "bader_charge_e": 2.64}]}, "in the second layer": {"search": "PET-MAD relaxed 177 starts, of which 0 left the phase, and r²SCAN+rVV10 relaxed 2. Of PET-MAD's starts, 3 came from the forms that like dopants or hosts take. The others ended +0.17 eV from this one.", "r²SCAN+rVV10_change_in_the_bonds_far_from_them_A": 0.01, "that_change_in_each_layer_from_the_top_A": [0.02, 0.09, 0.04, 0.02, 0.01, 0.0], "solution_energy_eV_per_Zr": {"r²SCAN+rVV10": 0.582, "r²SCAN": 0.562, "PBEsol": 0.538, "LDA": 0.525, "one-shot HSE06": 0.491, "methods_agree_on_the_sign": "yes"}, "change_from_the_undoped_film_in_the_top's_vacuum_over_the_bottom's_eV": {"r²SCAN+rVV10": 0.09, "r²SCAN": 0.09, "PBEsol": 0.08, "LDA": 0.08}, "the_film's_own_edges_eV": {"r²SCAN+rVV10": {"top": {"ionisation_energy": 7.77, "electron_affinity": 5.13}, "bottom": {"ionisation_energy": 7.69, "electron_affinity": 5.05}, "gap": 2.64}, "one-shot HSE06": {"top": {"ionisation_energy": 8.46, "electron_affinity": 4.31}, "bottom": {"ionisation_energy": 8.38, "electron_affinity": 4.23}, "gap": 4.16}}, "r²SCAN+rVV10_sites": [{"what": "Zr", "depth_under_the_top_layer_A": 3.98, "coordination": 5.9, "bond_A": 2.054, "bader_charge_e": 2.66}]}, "in the middle": {"search": "PET-MAD relaxed 177 starts, of which 0 left the phase, and r²SCAN+rVV10 relaxed 2. Of PET-MAD's starts, 3 came from the forms that like dopants or hosts take. The others ended +0.04 eV from this one.", "r²SCAN+rVV10_change_in_the_bonds_far_from_them_A": 0.01, "that_change_in_each_layer_from_the_top_A": [0.01, 0.01, 0.09, 0.04, 0.02, 0.01], "solution_energy_eV_per_Zr": {"r²SCAN+rVV10": 0.634, "r²SCAN": 0.612, "PBEsol": 0.586, "LDA": 0.583, "one-shot HSE06": 0.545, "methods_agree_on_the_sign": "yes"}, "change_from_the_undoped_film_in_the_top's_vacuum_over_the_bottom's_eV": {"r²SCAN+rVV10": 0.07, "r²SCAN": 0.07, "PBEsol": 0.07, "LDA": 0.07}, "the_film's_own_edges_eV": {"r²SCAN+rVV10": {"top": {"ionisation_energy": 7.72, "electron_affinity": 5.08}, "bottom": {"ionisation_energy": 7.66, "electron_affinity": 5.01}, "gap": 2.65}, "one-shot HSE06": {"top": {"ionisation_energy": 8.42, "electron_affinity": 4.26}, "bottom": {"ionisation_energy": 8.35, "electron_affinity": 4.19}, "gap": 4.16}}, "r²SCAN+rVV10_sites": [{"what": "Zr", "depth_under_the_top_layer_A": 7.51, "coordination": 5.9, "bond_A": 2.05, "bader_charge_e": 2.67}]}}, "r²SCAN+rVV10_structure_with_the_dopants_in_the_top_layer": {"cell_A": [[7.549, 0.0, 0.0], [1.887, 5.125, 0.0], [0.0, 0.0, 34.0]], "fractional_positions": {"O": "0.6753 0.2983 0.7938; 0.1703 0.3287 0.7913; 0.0263 0.9051 0.7749; 0.5192 0.9122 0.7747; 0.8526 0.6265 0.7489; 0.3302 0.6411 0.7464; 0.2040 0.1842 0.7219; 0.7104 0.1593 0.7212; 0.0952 0.6071 0.6873; 0.6026 0.6004 0.6858; 0.4555 0.1765 0.6616; 0.9560 0.1775 0.6615; 0.2777 0.8903 0.6443; 0.7769 0.8907 0.6430; 0.1369 0.4581 0.6180; 0.6347 0.4553 0.6171; 0.0304 0.8829 0.5838; 0.5279 0.8826 0.5836; 0.8867 0.4539 0.5578; 0.3860 0.4541 0.5573; 0.2084 0.1660 0.5407; 0.7085 0.1655 0.5407; 0.0655 0.7361 0.5146; 0.5662 0.7362 0.5144; 0.9597 0.1613 0.4808; 0.4594 0.1615 0.4807; 0.3167 0.7326 0.4544; 0.8168 0.7327 0.4544; 0.1390 0.4436 0.4378; 0.6390 0.4436 0.4378; 0.9959 0.0164 0.4114; 0.4957 0.0166 0.4113; 0.8891 0.4435 0.3780; 0.3890 0.4437 0.3780; 0.7456 0.0176 0.3512; 0.2455 0.0176 0.3512; 0.0684 0.7263 0.3350; 0.5684 0.7263 0.3350; 0.9235 0.3057 0.3079; 0.4235 0.3057 0.3079; 0.8140 0.7441 0.2759; 0.3140 0.7441 0.2759; 0.6724 0.3101 0.2475; 0.1724 0.3101 0.2475; 0.4933 0.0268 0.2253; 0.9933 0.0268 0.2253; 0.8462 0.6149 0.2062; 0.3462 0.6149 0.2062", "Ti": "0.7539 0.9971 0.7682; 0.2452 0.0120 0.7676; 0.1145 0.5473 0.7486; 0.1848 0.2603 0.6643; 0.6866 0.2533 0.6631; 0.0470 0.8151 0.6416; 0.5449 0.8166 0.6401; 0.1173 0.5303 0.5611; 0.6180 0.5273 0.5607; 0.9777 0.0908 0.5376; 0.4762 0.0921 0.5371; 0.0482 0.8065 0.4578; 0.5486 0.8057 0.4576; 0.9082 0.3675 0.4347; 0.4077 0.3682 0.4345; 0.9774 0.0901 0.3538; 0.4775 0.0899 0.3538; 0.8382 0.6470 0.3327; 0.3381 0.6472 0.3326; 0.9037 0.3849 0.2478; 0.4038 0.3848 0.2478; 0.7683 0.9269 0.2316; 0.2683 0.9269 0.2316", "Zr": "0.6129 0.5419 0.7475"}}, "run_times": ["a crystal's r²SCAN+rVV10 relaxation in VASP, with steps from PET-MAD, 2 runs (6 atoms): 218 to 370 s each on 8 vCPUs (AMD EPYC, Intel Xeon).", "a search of the faces with the learned potential PET-MAD, 4 runs (36 to 72 atoms): 168 to 471 s each on 16 vCPUs (AMD EPYC, Intel Xeon).", "a film's r²SCAN+rVV10 relaxation in VASP, with steps from PET-MAD (36 atoms): 1,035 s on 16 vCPUs (AMD EPYC).", "a film's r²SCAN+rVV10 relaxation in VASP, with steps from PET-MAD, 7 runs (72 atoms): 910 to 2,486 s each on 32 vCPUs (AMD EPYC, Intel Xeon).", "a search of the dopants' sites with the learned potential PET-MAD, 6 runs (72 atoms): 107 to 209 s each on 32 vCPUs (AMD EPYC, Intel Xeon).", "a search of the dopants' sites with the learned potential PET-MAD, 3 runs (72 atoms): 58 to 87 s each on 8 vCPUs (AMD EPYC).", "a film's single points in VASP, in r²SCAN+rVV10, r²SCAN, PBEsol and the LDA, with Bader's charges by critic2, 4 runs (72 atoms): 1,661 to 2,419 s each on 32 vCPUs (AMD EPYC, Intel Xeon).", "a film's one-shot HSE06 single point in VASP, after one in r²SCAN+rVV10, 4 runs (72 atoms): 1,135 to 1,484 s each on 32 vCPUs (AMD EPYC, Intel Xeon).", "a crystal's single points in VASP, in r²SCAN+rVV10, r²SCAN, PBEsol and the LDA, with Bader's charges by critic2, 2 runs (6 to 12 atoms): 170 to 192 s each on 8 vCPUs (AMD EPYC).", "a crystal's one-shot HSE06 single point in VASP, after one in r²SCAN+rVV10, 3 runs (6 to 12 atoms): 197 to 351 s each on 8 vCPUs (AMD EPYC, Intel Xeon).", "a crystal's r²SCAN+rVV10 relaxation in VASP, with steps from PET-MAD (12 atoms): 274 s on 16 vCPUs (AMD EPYC).", "a crystal's single points in VASP, in r²SCAN+rVV10, r²SCAN, PBEsol and the LDA, with Bader's charges by critic2 (12 atoms): 179 s on 16 vCPUs (AMD EPYC)."]}